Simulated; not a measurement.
{"material": "amorphous SiO₂/largely crystalline HfO₂ with an oxide layer of 50% Dy and 50% Pa", "family": "dipole layers between amorphous silica and largely crystalline hafnia", "design": {"dopant": "Dy", "codopant": "Pa", "share": 50}, "added_cations_1e14_per_cm2": {"Dy": 3.63, "Pa": 3.63}, "method": "Learned potentials made this structure. NEP89 quenched the two films, and PET-MAD relaxed them, and then, with every mass set to 25 u, melted the middle of the stack at 5000 K, held it at 3200 K for 4.5 ps, cooled it to 1400 K in 9 ps and then to 100 K, and relaxed it. r²SCAN in our DFT code at 500 eV (PAW, Γ point, dipole correction) then relaxed it for up to 12 steps, towards 0.12 eV/Å. Atoms tagged 0 stayed where the potentials put them, and those tagged 2 moved as one body. The undoped stacks' and crystalline oxides' values were calculated beforehand in our DFT code, with the same PAW files. A threshold shift is the vacuum step of a blank, which is the same stack with a layer of HfO₂, less this stack's. The learned potential is poor for open 4f shells, so it melted Y in place of Dy, and only the DFT relaxation tells the two apart. There Dy is trivalent, with its 4f electrons held in the core, so their levels are left out of the gap.", "check_against_measurements": "This method missed its check: for six elements, differences between mean shifts were 0.32 V off, where 0.25 was allowed and predicting no change gives 0.44. That supports a large change's direction, and not its size. The other quantities are unchecked. Measured with Dy alone, in other stacks: about −0.25 V from a 1 nm cap, of which an unknown share reached the interface (Van Elshocht et al., Journal of Vacuum Science and Technology B 27, 209, 2009). No measured shift was compared for Pa.", "limits": "There is no silicon channel, gate metal or fixed charge, and the layer was put at the interface by hand. The potentials have no explicit long-range electrostatics. PET-MAD's energies favour large dipoles more than r²SCAN's do, so it probably exaggerates differences between layers. The slab's free faces can set its gap. The melt's height is fixed by an assumed volume for each oxide, which the added thickness mostly repeats.", "note": "This is one small glass. Its step scatters from glass to glass by 0.6 to 1.2 V, depending on the layer, so only the mean of many is a prediction. A state's shares are as our DFT code divides it among the atoms, and another division would give other shares.", "caution": "Some of these results are doubtful; see the notes after them.", "zero_of_the_shifts": "The blank only adds HfO₂ to HfO₂, which should shift nothing, yet its vacuum step lies 0.26 ± 0.05 V from that of the stack with no layer, for an unknown cause. So the zero of these shifts is unsure by about that much, and those from the blank were mostly more negative than the measured ones. This layer's mean shift is negative from the blank and positive from the stack with no layer, so the calculation doesn't show which way it moves a threshold.", "threshold_shift_of_all_cells_V": {"mean": -0.192, "standard_error": 0.068, "cells": 128, "mean_from_the_stack_with_no_layer": 0.073}, "r2SCAN": {"vacuum_step_hafnia_less_silica_eV": -1.528, "slab_gap_eV": 2.995, "highest_filled_state_shares": {"Si": 0.0, "O": 0.94, "Hf": 0.03, "Dy": 0.02, "Pa": 0.01}, "lowest_empty_state_shares": {"Si": 0.0, "O": 0.13, "Hf": 0.01, "Dy": 0.01, "Pa": 0.86}, "threshold_shift_V": 0.11, "largest_force_left_eV_per_angstrom": 0.284, "dopants": {"Dy": {"effective_coordination_number": 5.24, "oxygen_bond_angstrom": 2.239, "share_of_its_oxygens_on_Si": 0.36, "share_of_its_oxygens_on_Hf": 0.5}, "Pa": {"effective_coordination_number": 5.48, "oxygen_bond_angstrom": 2.163, "share_of_its_oxygens_on_Si": 0.1, "share_of_its_oxygens_on_Hf": 0.7}}, "Si_O_Si_bridges": 44, "oxygens_on_one_Si": 8, "O_O_bonds": 0}, "structure_from_the_learned_potentials": {"cell_angstrom": [10.5, 10.5, 30.0], "elements": "Si O O Si Si Si Si O O Si Si O Si O O O O O O Si O O Si O O O O Si O Si O Si O O O O O O Si O O O Si O Si O Si Si O Si O Si Si O O Si O O O O O O O Si O Si O O O O O O O O O Hf Hf Hf O O O Hf O Hf O Hf O Hf Hf Hf O O O Hf O O Hf Hf O O Hf Hf O O O Hf O O Hf O O Hf O O O O O Hf Hf O O Hf O O Hf O O Hf Hf O O O O O O O O O O O Hf O O O Dy O O O Pa O O O O Pa O Dy O O O Pa Pa O O O Dy O O Dy", "tags": "000110000011010101110110011001011111011101001111100011011110010010101010121212222212222122112112112121211122111211212122112212222111211211211122111111111111111111111111", "positions_angstrom": [[0.76, 0.581, 6.124], [4.452, 4.374, 8.29], [8.65, 3.185, 7.013], [3.841, 3.457, 12.382], [8.663, 5.471, 10.169], [4.683, 7.5, 6.823], [5.706, 1.906, 6.216], [0.191, 9.733, 6.83], [2.17, 0.05, 5.471], [8.631, 1.666, 6.424], [4.934, 8.126, 12.009], [4.29, 7.662, 10.616], [9.533, 9.768, 7.973], [0.749, 5.052, 14.376], [4.379, 6.017, 6.21], [9.829, 6.466, 10.713], [1.183, 1.844, 7.049], [1.148, 0.719, 11.622], [7.753, 4.64, 11.249], [7.893, 1.217, 12.623], [5.341, 3.475, 5.952], [5.971, 10.155, 9.279], [6.503, 6.606, 13.963], [3.704, 10.429, 7.726], [3.813, 7.754, 8.179], [1.735, 10.404, 14.093], [6.004, 7.0, 12.48], [9.352, 4.511, 7.616], [2.787, 3.875, 6.313], [1.932, 5.757, 13.51], [4.206, 8.718, 5.833], [7.057, 4.045, 12.611], [10.145, 10.09, 9.493], [5.472, 3.557, 12.678], [8.032, 2.8, 13.06], [6.719, 1.289, 11.491], [7.197, 1.58, 5.673], [5.829, 9.473, 11.821], [3.281, 4.239, 9.417], [2.392, 1.722, 16.924], [8.646, 0.603, 7.666], [3.748, 3.565, 10.779], [1.56, 3.396, 7.26], [2.054, 3.38, 8.806], [3.13, 7.297, 9.581], [3.099, 4.727, 13.044], [0.594, 7.405, 11.128], [1.612, 1.244, 13.132], [1.648, 7.893, 9.948], [7.62, 7.162, 7.972], [9.89, 1.242, 5.43], [4.726, 0.668, 8.756], [5.763, 0.192, 10.806], [3.056, 2.116, 12.972], [8.622, 8.436, 7.969], [10.382, 10.306, 11.106], [7.535, 6.509, 9.487], [4.345, 0.989, 10.313], [3.494, 4.363, 16.064], [9.582, 4.357, 9.213], [0.354, 4.46, 6.981], [0.02, 8.801, 11.732], [4.675, 0.869, 5.496], [4.265, 4.461, 6.665], [7.602, 0.454, 14.022], [3.661, 10.243, 6.101], [2.781, 5.732, 9.661], [8.454, 5.859, 7.388], [1.402, 6.547, 12.21], [5.608, 1.663, 7.833], [9.127, 0.523, 11.854], [6.298, 7.531, 7.085], [1.792, 2.972, 19.555], [6.52, 1.537, 24.567], [1.824, 0.221, 19.699], [5.082, 1.536, 23.042], [3.579, 3.435, 20.475], [10.338, 5.031, 23.037], [6.195, 10.285, 22.755], [8.965, 5.03, 24.506], [3.669, 6.791, 22.562], [10.332, 1.535, 23.038], [0.826, 4.278, 17.17], [5.08, 8.537, 23.047], [3.667, 10.289, 22.559], [7.668, 10.284, 24.139], [8.927, 3.276, 22.554], [3.62, 6.585, 20.364], [7.67, 6.784, 24.14], [7.671, 3.281, 24.137], [4.886, 8.5, 20.917], [6.018, 4.765, 17.117], [3.709, 8.541, 24.519], [8.967, 6.845, 20.343], [4.428, 2.845, 18.67], [8.92, 6.786, 22.555], [3.546, 10.071, 20.465], [8.614, 10.334, 20.467], [1.268, 8.536, 24.566], [10.152, 5.126, 20.924], [2.418, 6.786, 24.144], [8.545, 3.188, 20.51], [6.204, 3.284, 22.746], [7.349, 1.476, 20.808], [9.923, 1.599, 20.814], [0.93, 4.857, 19.247], [0.954, 3.283, 22.746], [6.526, 5.032, 24.567], [6.016, 1.447, 19.189], [6.073, 8.394, 17.016], [2.459, 6.806, 14.606], [2.42, 3.283, 24.141], [9.842, 10.282, 18.901], [2.305, 5.073, 20.823], [0.947, 6.785, 22.753], [7.535, 7.668, 14.639], [0.945, 10.287, 22.753], [6.186, 8.556, 19.127], [2.416, 10.287, 24.143], [8.961, 8.536, 24.51], [4.654, 0.041, 15.273], [8.537, 7.428, 16.364], [3.711, 1.536, 24.516], [3.676, 3.282, 22.558], [7.74, 4.839, 18.101], [6.196, 6.786, 22.756], [1.274, 5.033, 24.567], [10.332, 8.536, 23.039], [5.087, 5.033, 23.043], [1.134, 9.824, 17.237], [10.36, 7.84, 15.842], [10.172, 8.61, 20.846], [8.917, 10.286, 22.553], [4.846, 4.939, 20.909], [2.728, 5.759, 18.499], [6.521, 8.535, 24.57], [4.565, 1.519, 20.862], [7.766, 5.188, 20.139], [1.268, 1.539, 24.568], [7.214, 3.036, 18.876], [0.833, 8.871, 19.032], [4.758, 10.173, 18.914], [3.714, 5.034, 24.512], [8.961, 1.53, 24.512], [10.433, 10.249, 15.503], [7.228, 5.155, 13.788], [9.967, 1.637, 16.613], [8.806, 5.358, 16.428], [4.171, 2.534, 16.524], [8.464, 9.571, 16.368], [7.249, 10.331, 18.868], [2.473, 8.291, 20.079], [7.927, 7.027, 18.358], [0.647, 1.564, 18.354], [5.245, 6.613, 14.961], [1.294, 6.259, 16.382], [0.112, 6.864, 18.833], [0.476, 2.051, 13.964], [5.116, 6.817, 18.991], [6.558, 10.133, 15.784], [4.507, 6.246, 16.937], [3.82, 8.511, 13.034], [9.643, 3.637, 18.862], [3.116, 7.747, 16.836], [10.154, 3.534, 15.392], [7.631, 8.434, 20.57], [6.035, 1.501, 16.998], [3.121, 8.934, 14.899]]}, "structure_after_r2SCAN": {"cell_angstrom": [10.5, 10.5, 30.0], "elements": "Si O O Si Si Si Si O O Si Si O Si O O O O O O Si O O Si O O O O Si O Si O Si O O O O O O Si O O O Si O Si O Si Si O Si O Si Si O O Si O O O O O O O Si O Si O O O O O O O O O Hf Hf Hf O O O Hf O Hf O Hf O Hf Hf Hf O O O Hf O O Hf Hf O O Hf Hf O O O Hf O O Hf O O Hf O O O O O Hf Hf O O Hf O O Hf O O Hf Hf O O O O O O O O O O O Hf O O O Dy O O O Pa O O O O Pa O Dy O O O Pa Pa O O O Dy O O Dy", "tags": "000110000011010101110110011001011111011101001111100011011110010010101010121212222212222122112112112121211122111211212122112212222111211211211122111111111111111111111111", "positions_angstrom": [[0.76, 0.581, 6.124], [4.452, 4.374, 8.29], [8.65, 3.185, 7.013], [3.978, 3.352, 12.271], [8.703, 5.48, 10.16], [4.683, 7.5, 6.823], [5.706, 1.906, 6.216], [0.191, 9.733, 6.83], [2.17, 0.05, 5.471], [8.631, 1.666, 6.424], [5.23, 8.099, 11.947], [4.315, 7.676, 10.695], [9.533, 9.768, 7.973], [1.102, 4.925, 14.365], [4.379, 6.017, 6.21], [9.887, 6.445, 10.716], [1.183, 1.844, 7.049], [1.335, 0.622, 11.54], [7.816, 4.632, 11.232], [7.997, 1.145, 12.429], [5.341, 3.475, 5.952], [6.011, 10.103, 9.062], [6.822, 6.526, 13.82], [3.704, 10.429, 7.726], [3.813, 7.754, 8.179], [2.145, 10.21, 13.921], [6.221, 6.871, 12.368], [9.352, 4.511, 7.616], [2.787, 3.875, 6.313], [2.185, 5.71, 13.428], [4.206, 8.718, 5.833], [7.152, 3.927, 12.538], [10.212, 10.055, 9.459], [5.596, 3.389, 12.556], [8.132, 2.691, 12.931], [6.926, 1.215, 11.206], [7.197, 1.58, 5.673], [6.269, 9.27, 11.496], [3.302, 4.212, 9.414], [3.408, 1.751, 16.816], [8.646, 0.603, 7.666], [3.838, 3.411, 10.675], [1.56, 3.396, 7.26], [2.054, 3.38, 8.806], [3.198, 7.28, 9.616], [3.309, 4.701, 12.852], [0.66, 7.368, 11.132], [1.863, 1.077, 13.045], [1.706, 7.854, 9.953], [7.62, 7.162, 7.972], [9.89, 1.242, 5.43], [4.726, 0.668, 8.756], [5.98, 0.062, 10.615], [3.214, 2.04, 12.889], [8.622, 8.436, 7.969], [10.524, 10.257, 11.055], [7.564, 6.516, 9.494], [4.47, 0.828, 10.357], [4.287, 4.26, 15.814], [9.582, 4.357, 9.213], [0.354, 4.46, 6.981], [0.101, 8.771, 11.723], [4.675, 0.869, 5.496], [4.265, 4.461, 6.665], [7.516, 0.318, 13.724], [3.661, 10.243, 6.101], [2.874, 5.707, 9.761], [8.454, 5.859, 7.388], [1.471, 6.533, 12.239], [5.608, 1.663, 7.833], [9.325, 0.529, 11.802], [6.298, 7.531, 7.085], [3.032, 2.601, 19.371], [7.769, 1.116, 24.346], [3.083, -0.274, 19.368], [6.331, 1.115, 22.821], [4.767, 3.012, 20.282], [11.587, 4.61, 22.816], [7.443, 9.864, 22.534], [10.214, 4.609, 24.285], [4.918, 6.37, 22.341], [11.581, 1.114, 22.818], [1.66, 4.126, 17.044], [6.329, 8.116, 22.826], [4.916, 9.868, 22.338], [8.916, 9.863, 23.918], [10.176, 2.855, 22.333], [4.863, 6.155, 20.218], [8.919, 6.363, 23.919], [8.92, 2.86, 23.916], [6.108, 8.059, 20.687], [6.56, 4.349, 16.858], [4.958, 8.12, 24.298], [10.204, 6.553, 20.144], [5.577, 2.429, 18.476], [10.169, 6.365, 22.334], [4.77, 9.656, 20.232], [9.888, 9.948, 20.246], [2.517, 8.115, 24.346], [11.313, 4.726, 20.705], [3.666, 6.365, 23.923], [9.722, 2.909, 20.273], [7.452, 2.863, 22.525], [8.613, 1.171, 20.466], [11.187, 1.094, 20.629], [2.071, 4.429, 19.106], [2.203, 2.862, 22.526], [7.775, 4.611, 24.346], [7.24, 1.103, 18.9], [7.101, 7.93, 16.875], [2.84, 6.751, 14.483], [3.668, 2.863, 23.92], [11.066, 9.752, 18.631], [3.517, 4.698, 20.682], [2.196, 6.365, 22.532], [8.097, 7.35, 14.366], [2.194, 9.866, 22.532], [7.417, 8.18, 19.002], [3.664, 9.866, 23.922], [10.21, 8.115, 24.289], [5.097, -0.065, 15.487], [9.029, 7.248, 16.181], [4.959, 1.115, 24.295], [4.925, 2.861, 22.337], [8.086, 4.831, 18.134], [7.444, 6.366, 22.535], [2.523, 4.612, 24.346], [11.58, 8.116, 22.818], [6.336, 4.612, 22.822], [2.214, 9.751, 16.829], [10.882, 7.792, 15.93], [11.442, 8.187, 20.625], [10.166, 9.866, 22.332], [6.097, 4.504, 20.67], [3.996, 5.253, 18.408], [7.77, 8.114, 24.349], [5.812, 1.101, 20.63], [8.923, 4.884, 20.01], [2.517, 1.118, 24.347], [8.317, 2.881, 18.61], [2.186, 8.428, 18.584], [5.969, 9.777, 18.682], [4.963, 4.614, 24.291], [10.21, 1.11, 24.291], [11.013, 10.155, 15.466], [7.235, 4.963, 13.786], [10.861, 1.41, 16.692], [9.294, 5.131, 16.461], [5.194, 2.441, 16.356], [8.956, 9.457, 15.824], [8.446, 9.93, 18.69], [3.752, 7.844, 19.781], [8.997, 6.884, 18.291], [1.771, 1.162, 18.267], [5.657, 6.854, 14.914], [1.692, 6.103, 16.263], [1.281, 6.457, 18.643], [0.735, 1.776, 14.001], [6.395, 6.281, 18.717], [7.003, 9.817, 15.546], [5.107, 5.998, 16.771], [4.423, 8.707, 13.142], [11.037, 2.97, 18.863], [3.424, 7.457, 17.004], [10.733, 3.319, 15.572], [8.842, 8.098, 20.49], [7.051, 1.193, 16.74], [3.509, 8.866, 15.002]]}, "notes_on_the_results": {"known_limit": "Where our DFT code holds a lanthanide's 4f shell in the core, it uses pslibrary's PAW files with an added f projector. That projector was set by agreement with VASP, so a repeat in VASP isn't wholly independent. "}, "run_times": ["melt and quench of 2 cells with the learned potential PET-MAD, 64 runs (168 atoms): 2,068 to 5,717 s each on 4 vCPUs (AMD EPYC, Intel Xeon).", "r²SCAN relaxation in our DFT code, 128 runs (168 atoms): 324 to 1,745 s each on 16 vCPUs (AMD EPYC, Intel Xeon).", "HSE06 single point in our DFT code, 4 runs (168 atoms): 558 to 1,203 s each on 16 vCPUs (AMD EPYC, Intel Xeon)."]}